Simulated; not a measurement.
{"series": "Knocking Cl, kicked with any ligands of its own, off bare cubic TaN(100), along the normal, after a modification (4 in the cell, or 5.2 per nm²)", "what_changes": "the modifier, and with it the site", "about": "These values are gathered from the members' own records, and the series may have further members that aren't given here. A pair of members is compared in the methods that have both. The methods disagree on it if two put it in opposite orders, each by more than any stated margin, and it's otherwise too close to tell if one is within that margin. Signs are counted likewise. A percentage is null where the mean size is within the margin. Agreement between methods doesn't show that they're right.", "quantities": [{"quantity": "the least kick that takes it off, in eV", "methods_and_checks": ["Molecular dynamics in r²SCAN in VASP, on few k-points, with each threshold found to within 3%. Where surfaces are compared, each has one site, chosen for its few bonds to the host, and beside a foreign atom if any is. It needn't be the easiest site. A group's atoms all get the same velocity, and the threshold for a recoil of just one of them could be quite different. A sample was searched again in other functionals. Three thresholds in r²SCAN were checked against electron-beam damage. A threshold's largest part is the energy to free an atom, which was checked by 24 elements' cohesive energies, without zero-point or spin–orbit terms. In r²SCAN those are a mean of 0.36 eV (6%) off, and the differences between elements 0.51 eV (25%), of which 94% have the right sign. The three thresholds meet the marks that were set beforehand, and those differences miss theirs, of 20%. Neither check has a surface of this sort, so it's unchecked."], "members": [{"member": "N replaced by 3 Cl: Cl from atom 68, with 4 bonds to Ta", "note": "The modifier has parted the slab's top layers from the rest. Its own record lists doubts.", "r²SCAN": 4.9}, {"member": "added Cl: Cl from atom 64, with 1 bond to Ta", "note": "Its own record lists doubts.", "r²SCAN": 4.33}]}, {"quantity": "the frozen removal energy, in eV", "methods_and_checks": ["In VASP, on few k-points. The energy to take the kicked atoms far away with every atom frozen, theirs and the slab's, as single points on the r²SCAN structure. The slab and the free atoms are each neutral, and each the lowest that a few starting spins led to. The other methods start from r²SCAN's electronic states, and only rVV10 has long-range dispersion. Nothing relaxes, so it's more than a desorption energy. It can't be measured."], "members": [{"member": "N replaced by 3 Cl: Cl from atom 68, with 4 bonds to Ta", "note": "Its own record lists doubts.", "r²SCAN": 4.78, "r²SCAN+rVV10": 4.95, "PBEsol": 4.92, "RPBE": 4.25}, {"member": "added Cl: Cl from atom 64, with 1 bond to Ta", "note": "Its own record lists doubts.", "r²SCAN": 4.43, "r²SCAN+rVV10": 4.6, "PBEsol": 4.47, "RPBE": 3.96}], "agreement": {"margin": 0.1, "all methods": {"on_each_member's_sign": {"agree": 2, "disagree": 0}, "on_each_pair's_order": {"agree": 1, "disagree": 0}}, "r²SCAN+rVV10 against r²SCAN": {"on_each_member's_sign": {"agree": 2, "disagree": 0}, "on_each_pair's_order": {"agree": 1, "disagree": 0}, "mean_difference": 0.17, "mean_absolute_difference_as_percent_of_the_mean_size": 3.7, "mean_absolute_difference_in_changes_between_members_as_percent_of_their_mean_size": 0.0}, "PBEsol against r²SCAN": {"on_each_member's_sign": {"agree": 2, "disagree": 0}, "on_each_pair's_order": {"agree": 1, "disagree": 0}, "mean_difference": 0.09, "mean_absolute_difference_as_percent_of_the_mean_size": 2.0, "mean_absolute_difference_in_changes_between_members_as_percent_of_their_mean_size": 28.6}, "RPBE against r²SCAN": {"on_each_member's_sign": {"agree": 2, "disagree": 0}, "on_each_pair's_order": {"agree": 1, "disagree": 0}, "mean_difference": -0.5, "mean_absolute_difference_as_percent_of_the_mean_size": 10.9, "mean_absolute_difference_in_changes_between_members_as_percent_of_their_mean_size": 17.1}}}]}